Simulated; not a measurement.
{"formula": "Y6ZnSn2", "space_group": "P-62m", "property": "electric field gradients and quadrupole couplings", "method": {"name": "r²SCAN", "program": "dft", "known_error": "In our tests on 74 crystals, none a known magnet or with a U, 83 quadrupole couplings lay typically 10% from the measured ones, but small ones can be far off, and in four salts with nearly degenerate d orbitals Fe's Mössbauer splittings were mostly 1.6 to 3 times too large."}, "notes": ["Spin–orbit coupling is left out, which can move the gradients at and beside Sn. In our tests it moved some heavy elements' by next to nothing, and Bi's in Bi₂Se₃ by over half.", "The gradients are those of the magnetic state, whose order, uneven filling of the orbitals or slight distortion can give a site a gradient or an asymmetry that the structure's symmetry forbids.", "The remaining notes are on the crystal's structure and ground state.", "r²SCAN can give a metal moments that are too large, or that the real one lacks, and can choose the wrong order."], "caution": "Some of these results are doubtful; see the notes after them.", "values": {"sites": null}, "structure": {"cell": {"a": 8.3, "c": 4.283}, "sites": [["Y", "3f", 0.4066, 0, 0], ["Y", "3g", 0.7519, 0, 0.5], ["Zn", "1a", 0, 0, 0], ["Sn", "2d", "1/3", "2/3", 0.5]], "relaxed_in": "r²SCAN", "starting_structure": "a calculated one from the Alexandria database"}, "ground_state": {"method": "r²SCAN", "program": "dft", "energy_above_hull_meV_per_atom": 15, "magnetic_order": "ferromagnetic"}, "notes_on_the_results": {"notes": ["The gradients are for atoms at rest. Vzz is the tensor's principal value of largest size, in 10²¹ V/m², and η its asymmetry. C_Q is the size of eQVzz/h, for ⁶⁷Zn, which has spin 5/2 and Q = +122 mb (Stone, IAEA, INDC(NDS)-0833, 2021). A site's number counts its element's sites in the structure's order. None is given as a value, since a gradient at Zn didn't settle.", "The gradient at Zn didn't settle, since its Vzz of about +0.13 changes by 0.07 on a coarser mesh of k-points.", "Vzz at other sites: Y1 −0.54, Y2 −3.02, Sn +4.76.", "At another element's site that isn't called unsure, a coarser mesh of k-points may change the gradient by up to a quarter, or by 0.04 × 10²¹ V/m² where it is small."]}, "run_times": {"this_property": ["r²SCAN single point with electric field gradients, 2 runs (9 atoms, spin-polarised): 44 s (960 k-points) and 64 s (1,900 k-points) on 16 vCPUs (AMD EPYC)."]}}